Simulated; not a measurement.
{"formula": "In2Se2S", "space_group": "I4_1md", "property": "band gap under pressure", "method": {"name": "r²SCAN+rVV10, from cells of slightly less and more volume with the shape and atoms relaxed, at 0 K", "program": "dft", "known_error": "In our tests of r²SCAN on nine mostly stiff crystals without moments, the gap's dE/d ln V was on average 1.0 eV from the measured one and its dE/dP 7 meV per GPa, though a soft crystal's error per GPa can be many times that."}, "notes": ["The remaining notes are on the crystal's structure and ground state.", "The gap in r²SCAN+rVV10 is typically 20 to 30% too narrow, by our tests."], "caution": "Some of these results are doubtful; see the notes after them.", "structure": {"cell": {"a": 7.421, "c": 11.952}, "sites": [["In", "8b", 0, 0.2388, 0], ["Se", "8b", 0, 0.24, 0.2171], ["S", "4a", 0, 0, 0.6297]], "relaxed_in": "r²SCAN+rVV10", "starting_structure": "a calculated one from the Alexandria database"}, "values": {"gap_slope_with_pressure_meV_per_GPa": null, "gap_slope_with_log_volume_eV": null, "least_direct_gap_slope_with_log_volume_eV": null, "hydrostatic_bulk_modulus_GPa": 19.6}, "ground_state": {"method": "r²SCAN+rVV10", "program": "dft", "energy_above_hull_meV_per_atom": 86, "band_gap_eV": 1.82, "magnetic_order": "none"}, "notes_on_the_results": {"notes": ["With 2% less and more volume (steps of 0.02 in ln V), and the shape and atoms relaxed, the pressure changes by +0.40 and −0.38 GPa, which is a bulk modulus of 19.6 GPa. Each 1% of volume changes a by 0.27% and c by 0.45%.", "The r²SCAN+rVV10 gap changes by −3 meV when squeezed and by −8 meV when stretched. Those make no single slope. The squeezed side alone gives a dE/d ln V of 0.15 eV and the stretched side −0.38, and neither counts as a result.", "The least direct gap changes by −3 meV when squeezed and by −8 meV when stretched. Those make no single slope. The squeezed side alone gives a dE/d ln V of 0.15 eV and the stretched side −0.38, and neither counts as a result."]}, "run_times": {"this_property": ["r²SCAN+rVV10 relaxation in a fixed cell, 5 runs (10 atoms, 5×5×5 k-mesh): from 10 s (3 steps) to 15 s (5 steps) on 16 vCPUs (AMD EPYC), summing to 65 s.", "r²SCAN+rVV10 single point with band energies, 3 runs (10 atoms, 3×3×3 k-mesh, bands at 32 k-points): 17 to 27 s each on 4 vCPUs, summing to 61 s.", "Together these used 21 vCPU-minutes."]}}